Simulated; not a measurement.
{"formula": "Rb3MgHg2F9", "space_group": "P-3m1", "property": "electric field gradients and quadrupole couplings", "method": {"name": "r²SCAN", "program": "dft", "known_error": "These runs use's own PAW data, which differ from the ground state's."}, "notes": ["The gradients are for atoms at rest. Vzz is the tensor's principal value of largest size. A coupling is the size of eQVzz/h, for the isotope's tabulated quadrupole moment Q (Stone, IAEA, INDC(NDS)-0833, 2021). A site's number counts its element's sites in the structure's order.", "Spin–orbit coupling is left out, which can move the gradients at and beside Hg. In our tests it moved some heavy elements' by next to nothing, and Bi's in Bi₂Se₃ by over half.", "We haven't compared a gradient at Hg with measurement, so the known error doesn't cover it.", "The remaining notes are on the crystal's structure and ground state.", "The gap of a halide in r²SCAN is typically 25 to 35% too narrow, by our tests.", "With spin–orbit coupling a gap in r²SCAN is usually too narrow, so it needn't be nearer the real one than the gap without."], "structure": {"cell": {"a": 6.16, "c": 7.574}, "sites": [["Rb", "1a", 0, 0, 0], ["Rb", "2d", "1/3", "2/3", 0.3269], ["Mg", "1b", 0, 0, 0.5], ["Hg", "2d", "1/3", "2/3", 0.8121], ["F", "3e", 0.5, 0, 0], ["F", "6i", 0.1528, 0.8472, 0.6508]], "relaxed_in": "r²SCAN", "starting_structure": "a calculated one from the Alexandria database"}, "values": {"sites": {"Rb1": {"Vzz_1e21_V_per_m2": -0.63, "asymmetry": 0.0, "isotope": "87Rb", "quadrupole_coupling_size_MHz": 2.03, "highest_NQR_line_MHz": 1.02}, "Rb2": {"Vzz_1e21_V_per_m2": 0.34, "asymmetry": 0.0, "isotope": "87Rb", "quadrupole_coupling_size_MHz": 1.1, "highest_NQR_line_MHz": 0.549}, "Mg": {"Vzz_1e21_V_per_m2": 0.107, "asymmetry": 0.0, "isotope": "25Mg", "quadrupole_coupling_size_MHz": 0.515, "highest_NQR_line_MHz": 0.154}, "Hg": {"Vzz_1e21_V_per_m2": -0.69, "asymmetry": 0.0, "Vzz_axis": "along c", "isotope": "201Hg", "quadrupole_coupling_size_MHz": 6.46, "highest_NQR_line_MHz": 3.23}, "F1": {"Vzz_1e21_V_per_m2": 11.3, "asymmetry": 0.01}, "F2": {"Vzz_1e21_V_per_m2": 8.06, "asymmetry": 0.0}}}, "ground_state": {"method": "r²SCAN", "program": "dft", "energy_above_hull_meV_per_atom": 4, "magnetic_order": "none"}, "run_times": {"this_property": ["r²SCAN single point with electric field gradients (15 atoms, 144 k-points): 22 s on 4 vCPUs (Intel Xeon)."]}}